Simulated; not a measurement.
{"material": "amorphous SiO₂/largely crystalline HfO₂ with an oxide layer of 75% Li and 25% W", "family": "dipole layers between amorphous silica and largely crystalline hafnia", "design": {"dopant": "Li", "codopant": "W", "share": 25}, "added_cations_1e14_per_cm2": {"Li": 5.44, "W": 1.81}, "method": "Learned potentials made this structure. NEP89 quenched the two films, and PET-MAD relaxed them, and then, with every mass set to 25 u, melted the middle of the stack at 5000 K, held it at 3200 K for 4.5 ps, cooled it to 1400 K in 9 ps and then to 100 K, and relaxed it. r²SCAN at 500 eV (PAW, Γ point, dipole correction) then relaxed it for up to 12 steps, towards 0.12 eV/Å. Atoms tagged 0 stayed where the potentials put them, and those tagged 2 moved as one body. The undoped stacks' and crystalline oxides' values were calculated beforehand in the DFT code, with the same PAW files. A threshold shift is the vacuum step of a blank, which is the same stack with a layer of HfO₂, less this stack's.", "check_against_measurements": "This method missed its check: for six elements, differences between mean shifts were 0.32 V off, where 0.25 was allowed and predicting no change gives 0.44. That supports a large change's direction, and not its size. The other quantities are unchecked. No measured shift was compared for Li. No measured shift was compared for W.", "limits": "There is no silicon channel, gate metal or fixed charge, and the layer was put at the interface by hand. The potentials have no explicit long-range electrostatics. PET-MAD's energies favour large dipoles more than r²SCAN's do, so it probably exaggerates differences between layers. The slab's free faces can set its gap. The melt's height is fixed by an assumed volume for each oxide, which the added thickness mostly repeats.", "note": "This is one small glass. Its step scatters from glass to glass by 0.6 to 1.2 V, depending on the layer, so only the mean of many is a prediction. A state's shares are as the DFT code divides it among the atoms, and another division would give other shares.", "zero_of_the_shifts": "The blank only adds HfO₂ to HfO₂, which should shift nothing, yet its vacuum step lies 0.26 ± 0.05 V from that of the stack with no layer, for an unknown cause. So the zero of these shifts is unsure by about that much, and those from the blank were mostly more negative than the measured ones.", "threshold_shift_of_all_cells_V": {"mean": -0.741, "standard_error": 0.079, "cells": 127, "mean_from_the_stack_with_no_layer": -0.474}, "r2SCAN": {"vacuum_step_hafnia_less_silica_eV": -1.445, "slab_gap_eV": 3.436, "highest_filled_state_shares": {"O": 0.95, "Si": 0.0, "Hf": 0.05, "Li": 0.01, "W": 0.0}, "lowest_empty_state_shares": {"O": 0.41, "Si": 0.01, "Hf": 0.04, "Li": 0.01, "W": 0.54}, "threshold_shift_V": -0.554, "largest_force_left_eV_per_angstrom": 0.071, "dopants": {"Li": {"effective_coordination_number": 3.14, "oxygen_bond_angstrom": 1.974, "share_of_its_oxygens_on_Si": 0.33, "share_of_its_oxygens_on_Hf": 0.72}, "W": {"effective_coordination_number": 4.94, "oxygen_bond_angstrom": 1.866, "share_of_its_oxygens_on_Si": 0.18, "share_of_its_oxygens_on_Hf": 0.73}}, "Si_O_Si_bridges": 44, "oxygens_on_one_Si": 8, "O_O_bonds": 0}, "HSE06_on_that_structure": {"vacuum_step_hafnia_less_silica_eV": -1.565, "slab_gap_eV": 4.558}, "structure_from_the_learned_potentials": {"cell_angstrom": [10.5, 10.5, 28.0], "elements": "O O O O Si O O Si O O O Si O O Si O O Si O O O O O O O O O O Si O Si O Si O O Si O Si O O O O Si O Si O O Si O O Si Si Si O O Si O O O O O Si Si O Si Si O Si Si Si O O O O O O O O O O O Hf Hf O Hf Hf O O O O O O O O O O O O O Hf O Hf O Hf O O O Hf O O O O Hf O O O O O Hf O Hf O Hf Hf Hf Hf Hf Hf Hf Hf O O O Hf Hf O O Hf O O O Hf O Hf Li O W Li Li Li W Li O O O O Li O O O O", "tags": "10111101010011110011001101001001100010001001010101010111000000010100100111211111222121211122212122222212121112221111221211211111212212222222111211111111111111111", "positions_angstrom": [[1.16, 1.849, 9.918], [8.316, 8.392, 5.347], [4.627, 2.726, 10.182], [0.826, 0.108, 11.861], [1.139, 1.686, 11.57], [8.51, 4.44, 12.49], [6.318, 6.711, 5.168], [4.079, 1.656, 11.255], [1.421, 1.264, 5.422], [6.463, 0.344, 10.21], [6.534, 1.057, 5.847], [5.37, 5.598, 5.86], [5.037, 8.694, 10.097], [4.472, 5.144, 9.451], [7.37, 9.733, 14.224], [0.322, 2.678, 12.461], [9.181, 1.003, 5.488], [1.27, 0.757, 8.719], [7.364, 10.273, 12.694], [7.796, 2.121, 11.591], [0.269, 9.429, 5.623], [5.67, 9.144, 5.655], [8.031, 7.08, 11.914], [3.175, 7.253, 9.23], [2.613, 5.385, 7.463], [6.696, 4.355, 10.615], [7.86, 4.992, 8.024], [8.038, 2.604, 7.205], [5.082, 4.222, 10.602], [3.978, 0.631, 5.623], [2.709, 4.539, 6.079], [9.357, 6.291, 9.8], [3.724, 7.816, 10.683], [3.137, 3.019, 6.376], [5.168, 0.045, 7.92], [8.206, 8.943, 8.247], [1.142, 9.785, 9.4], [0.126, 0.5, 6.006], [1.202, 4.577, 5.486], [2.591, 0.856, 7.792], [2.726, 1.972, 12.062], [9.595, 8.329, 7.668], [6.825, 8.054, 5.929], [4.553, 4.322, 12.126], [2.78, 1.459, 6.291], [3.839, 0.385, 10.271], [8.992, 4.563, 5.685], [9.011, 7.552, 10.731], [10.44, 6.802, 5.694], [5.301, 1.355, 12.333], [10.389, 5.257, 6.167], [1.072, 9.295, 10.945], [3.793, 6.082, 8.304], [10.39, 8.233, 11.224], [9.159, 3.725, 9.94], [6.764, 0.899, 11.703], [3.939, 5.173, 5.191], [8.042, 10.459, 7.681], [7.034, 8.044, 7.558], [0.086, 0.824, 7.618], [4.993, 6.322, 7.26], [9.786, 8.22, 6.053], [7.77, 4.099, 6.674], [8.197, 8.689, 9.839], [9.235, 4.966, 8.894], [5.122, 10.228, 9.512], [6.305, 4.276, 6.016], [5.329, 0.082, 6.297], [8.068, 3.664, 11.15], [7.97, 1.132, 6.57], [10.423, 5.112, 7.802], [2.489, 8.622, 11.329], [4.913, 5.501, 17.197], [10.285, 3.726, 18.985], [5.774, 7.17, 22.778], [7.037, 10.349, 18.173], [5.022, 3.602, 19.004], [4.889, 1.92, 16.901], [4.679, 0.168, 19.172], [6.071, 6.186, 14.042], [8.536, 1.918, 21.016], [1.816, 8.915, 22.404], [4.403, 0.166, 21.305], [8.182, 0.168, 15.225], [9.65, 3.668, 21.305], [6.182, 5.629, 18.756], [5.815, 5.413, 20.822], [2.479, 5.111, 17.839], [7.798, 4.8, 18.132], [9.908, 7.125, 19.218], [8.216, 7.164, 22.83], [2.964, 0.166, 22.829], [3.287, 5.416, 21.016], [7.036, 7.035, 16.441], [0.523, 7.168, 22.776], [1.7, 10.474, 18.313], [5.774, 3.666, 22.78], [0.566, 8.914, 20.819], [2.964, 3.666, 22.832], [1.816, 5.416, 22.404], [8.215, 0.165, 22.828], [7.068, 8.915, 22.405], [2.442, 2.485, 17.92], [1.816, 1.914, 22.404], [1.783, 6.912, 15.968], [0.564, 5.416, 20.818], [9.768, 0.259, 19.178], [0.46, 8.971, 18.679], [4.501, 7.173, 19.183], [3.287, 1.917, 21.016], [8.538, 8.915, 21.015], [8.536, 5.417, 21.014], [8.09, 5.942, 13.736], [7.104, 7.4, 18.942], [1.844, 7.484, 18.515], [9.632, 9.032, 17.204], [8.215, 3.667, 22.832], [5.814, 1.908, 20.822], [3.4, 6.929, 17.322], [0.564, 1.907, 20.82], [3.842, 3.694, 17.156], [7.657, 2.224, 17.562], [7.067, 1.914, 22.406], [5.806, 8.87, 18.749], [4.099, 5.478, 13.658], [0.697, 5.622, 18.699], [0.763, 1.79, 18.639], [8.968, 3.776, 16.944], [4.401, 3.667, 21.308], [5.977, 1.738, 18.561], [2.964, 7.166, 22.83], [5.815, 8.914, 20.822], [8.332, 4.431, 15.158], [9.653, 0.167, 21.303], [7.067, 5.416, 22.406], [3.287, 8.916, 21.015], [0.524, 3.668, 22.774], [4.402, 7.168, 21.305], [5.774, 0.167, 22.778], [0.523, 0.166, 22.776], [10.096, 1.882, 16.984], [8.733, 0.336, 17.174], [4.887, 8.447, 16.95], [9.653, 7.167, 21.303], [3.334, 0.706, 17.849], [3.99, 3.952, 15.063], [5.864, 7.712, 15.344], [4.982, 2.248, 14.959], [1.7, 3.402, 13.55], [9.579, 3.268, 13.683], [0.78, 5.708, 15.084], [8.618, 7.273, 17.734], [9.98, 6.559, 14.213], [5.81, 9.542, 14.792], [10.267, 5.521, 16.89], [4.386, 6.942, 11.856], [6.238, 7.593, 11.433], [2.061, 5.518, 13.714], [7.627, 8.116, 14.284], [4.117, 7.019, 15.151], [0.596, 3.912, 15.102]]}, "structure_after_r2SCAN": {"cell_angstrom": [10.5, 10.5, 28.0], "elements": "O O O O Si O O Si O O O Si O O Si O O Si O O O O O O O O O O Si O Si O Si O O Si O Si O O O O Si O Si O O Si O O Si Si Si O O Si O O O O O Si Si O Si Si O Si Si Si O O O O O O O O O O O Hf Hf O Hf Hf O O O O O O O O O O O O O Hf O Hf O Hf O O O Hf O O O O Hf O O O O O Hf O Hf O Hf Hf Hf Hf Hf Hf Hf Hf O O O Hf Hf O O Hf O O O Hf O Hf Li O W Li Li Li W Li O O O O Li O O O O", "tags": "10111101010011110011001101001001100010001001010101010111000000010100100111211111222121211122212122222212121112221111221211211111212212222222111211111111111111111", "positions_angstrom": [[1.177, 1.855, 9.913], [8.316, 8.392, 5.347], [4.672, 2.764, 10.166], [0.875, 0.144, 11.87], [1.187, 1.725, 11.568], [8.564, 4.554, 12.417], [6.318, 6.711, 5.168], [4.126, 1.696, 11.24], [1.421, 1.264, 5.422], [6.488, 0.435, 10.116], [6.534, 1.057, 5.847], [5.37, 5.598, 5.86], [5.061, 8.749, 10.052], [4.449, 5.17, 9.465], [7.566, 9.906, 14.019], [0.378, 2.74, 12.444], [9.181, 1.003, 5.488], [1.27, 0.757, 8.719], [7.539, 10.31, 12.456], [7.816, 2.217, 11.562], [0.269, 9.429, 5.623], [5.67, 9.144, 5.655], [8.003, 7.16, 11.821], [3.187, 7.306, 9.165], [2.613, 5.385, 7.463], [6.742, 4.416, 10.53], [7.86, 4.992, 8.024], [8.038, 2.604, 7.205], [5.133, 4.258, 10.58], [3.978, 0.631, 5.623], [2.709, 4.539, 6.079], [9.355, 6.313, 9.775], [3.736, 7.882, 10.6], [3.137, 3.019, 6.376], [5.168, 0.045, 7.92], [8.206, 8.943, 8.247], [1.144, 9.793, 9.401], [0.126, 0.5, 6.006], [1.202, 4.577, 5.486], [2.591, 0.856, 7.792], [2.776, 2.022, 12.04], [9.595, 8.329, 7.668], [6.825, 8.054, 5.929], [4.661, 4.384, 12.114], [2.78, 1.459, 6.291], [3.858, 0.424, 10.268], [8.992, 4.563, 5.685], [9.037, 7.595, 10.684], [10.44, 6.802, 5.694], [5.371, 1.378, 12.286], [10.389, 5.257, 6.167], [1.092, 9.328, 10.952], [3.793, 6.082, 8.304], [10.412, 8.258, 11.209], [9.207, 3.729, 9.923], [6.824, 0.97, 11.602], [3.939, 5.173, 5.191], [8.042, 10.459, 7.681], [7.034, 8.044, 7.558], [0.086, 0.824, 7.618], [4.993, 6.322, 7.26], [9.786, 8.22, 6.053], [7.77, 4.099, 6.674], [8.218, 8.746, 9.831], [9.235, 4.966, 8.894], [5.137, 10.282, 9.498], [6.305, 4.276, 6.016], [5.329, 0.082, 6.297], [8.1, 3.744, 11.118], [7.97, 1.132, 6.57], [10.423, 5.112, 7.802], [2.515, 8.649, 11.307], [5.02, 5.892, 16.932], [10.447, 4.133, 18.698], [5.951, 7.613, 22.488], [7.173, 10.74, 17.858], [5.176, 4.019, 18.745], [5.053, 2.311, 16.652], [4.838, 0.593, 18.894], [6.168, 6.423, 13.891], [8.713, 2.361, 20.725], [1.993, 9.358, 22.114], [4.58, 0.61, 21.015], [8.309, 0.463, 14.949], [9.827, 4.112, 21.015], [6.35, 6.07, 18.452], [5.992, 5.856, 20.532], [2.57, 5.511, 17.51], [7.944, 5.132, 17.973], [10.052, 7.567, 18.938], [8.393, 7.608, 22.54], [3.141, 0.609, 22.538], [3.464, 5.86, 20.726], [7.138, 7.272, 16.287], [0.7, 7.611, 22.486], [1.857, 10.878, 18.018], [5.951, 4.109, 22.49], [0.743, 9.358, 20.529], [3.141, 4.109, 22.542], [1.993, 5.859, 22.114], [8.392, 0.609, 22.538], [7.245, 9.358, 22.115], [2.603, 2.884, 17.718], [1.993, 2.357, 22.114], [1.868, 7.328, 15.671], [0.741, 5.86, 20.528], [9.916, 0.667, 18.893], [0.609, 9.388, 18.392], [4.636, 7.603, 18.895], [3.464, 2.36, 20.726], [8.715, 9.358, 20.725], [8.713, 5.86, 20.724], [8.175, 6.116, 13.623], [7.257, 7.842, 18.688], [1.978, 7.892, 18.227], [9.787, 9.432, 16.916], [8.392, 4.111, 22.542], [5.991, 2.351, 20.532], [3.504, 7.313, 17.034], [0.741, 2.35, 20.53], [3.986, 4.079, 16.942], [7.839, 2.588, 17.323], [7.244, 2.357, 22.116], [5.942, 9.286, 18.472], [4.178, 5.738, 13.487], [0.825, 6.059, 18.416], [0.917, 2.177, 18.364], [9.145, 4.124, 16.784], [4.578, 4.11, 21.018], [6.142, 2.144, 18.296], [3.141, 7.609, 22.54], [5.992, 9.357, 20.532], [8.404, 4.67, 15.026], [9.83, 0.61, 21.013], [7.244, 5.859, 22.116], [3.464, 9.359, 20.725], [0.701, 4.111, 22.484], [4.579, 7.611, 21.015], [5.951, 0.61, 22.488], [0.7, 0.61, 22.486], [10.262, 2.25, 16.709], [8.882, 0.716, 16.884], [5.036, 8.794, 16.673], [9.83, 7.61, 21.013], [3.491, 1.128, 17.576], [4.059, 4.241, 14.886], [5.988, 7.959, 15.155], [5.052, 2.58, 14.73], [1.737, 3.629, 13.45], [9.652, 3.435, 13.631], [0.886, 6.054, 14.861], [8.783, 7.713, 17.445], [10.084, 6.799, 13.907], [5.975, 9.737, 14.494], [10.344, 5.97, 16.647], [4.434, 6.996, 11.738], [6.264, 7.683, 11.313], [2.148, 5.76, 13.5], [7.849, 8.312, 14.204], [4.206, 7.356, 14.899], [0.671, 4.256, 14.98]]}, "run_times": ["melt and quench of 2 cells with the learned potential PET-MAD, 64 runs (161 atoms): 2,930 to 5,419 s each on 4 vCPUs (AMD EPYC, Intel Xeon).", "r²SCAN relaxation, 127 runs (161 atoms): 95 to 744 s each on 16 vCPUs (AMD EPYC, Intel Xeon).", "HSE06 single point, 4 runs (161 atoms): 447 to 603 s each on 16 vCPUs (AMD EPYC, Intel Xeon)."]}